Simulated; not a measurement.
{"formula": "Tl2Pu2Br7", "space_group": "Cmmm", "property": "plasma frequency and Fermi velocity", "method": {"name": "r²SCAN+U (U = 1 eV on Pu)", "program": "The DFT code and BoltzTraP2 26.3.1", "known_error": "In our tests on 28 metals, its plasma frequencies missed the measured ones by 13% in the median and were mostly too high, most of all in the magnets Fe and FeSn, at 1.7 and 2.6 times the measured."}, "notes": ["BoltzTraP2 interpolated the bands from 244 irreducible k-points. The sums over the Fermi surface are at 300 K, without spin–orbit coupling. The plasma frequency is Drude's, unscreened. All electrons are taken to have one mean free path λ, which isn't calculated. Correlations that make electrons heavier are left out.", "In reality an actinide's 5f bands are much changed by spin–orbit coupling and by correlation, which are left out, so these figures are only a rough guide wherever those bands reach the Fermi level.", "These figures depend on the U, and this method can leave a real Mott insulator metallic.", "These are the figures of the magnetic order that is given, and can change much with that order.", "The remaining notes are on the crystal's structure and ground state.", "The ground state's moments on plutonium are the spins alone, without the orbital moments that spin–orbit coupling brings. The real moments on plutonium, and their order, may be quite different, and in many such metals they vanish.", "r²SCAN+U can choose the wrong magnetic order, or give one to a crystal that really has none."], "caution": "Some of these results are doubtful; see the notes after them.", "structure": {"cell": {"a": 9.315, "b": 11.177, "c": 7.578}, "sites": [["Tl", "4g", 0.2734, 0, 0], ["Pu", "4j", 0, 0.2229, 0.5], ["Br", "2c", 0.5, 0, 0.5], ["Br", "4k", 0, 0, 0.263], ["Br", "8m", 0.25, 0.25, 0.2515]], "relaxed_in": "r²SCAN+U (U = 1 eV on Pu)", "starting_structure": "a calculated one from the Alexandria database"}, "values": {"plasma_frequency_eV": 0.31, "rms_fermi_velocity_1e5_m_per_s": 0.38, "resistivity_times_mean_free_path_1e-16_ohm_m2": 221, "lowest_plasma_frequency_eV": 0.06, "highest_plasma_frequency_eV": 0.48, "resistivity_times_mean_free_path_along_best_axis_1e-16_ohm_m2": 103, "resistivity_times_mean_free_path_along_worst_axis_1e-16_ohm_m2": null, "spin_polarisation_of_current_percent": 100}, "ground_state": {"method": "r²SCAN+U", "program": "dft", "energy_above_hull_meV_per_atom": 27, "magnetic_order": "ferromagnetic", "kind_of_order_is_decided_in_this_method": false}, "notes_on_the_results": {"notes": ["The plasma frequency is 0.48 eV along a, 0.23 along b and 0.06 along c, with a root mean square of 0.31.", "The resistivity times λ is 103 × 10⁻¹⁶ Ω m² along a, 276 along b and 4200 along c, with a harmonic mean of 221. A product of over 999 isn't given as a value, since it is only rough, and the k-mesh's noise can make it far too low.", "The mean plasma frequency is 0.31 eV for the majority spin and 0.00 eV for the minority spin, which add in squares. In these sums the two spins have 0.90 and 0.00 states per eV and atom. With one relaxation time, the current's spin polarisation is 100%, in favour of the majority spin.", "A plasma frequency under 0.2 eV may be mostly the k-mesh's noise.", "The remaining notes are on the crystal's structure and ground state.", "The magnetic order is undecided, since the lowest states are too close to rank with confidence.", "The crystal comes out as a metal with its U, which suits insulators: a U favours moments, and an order of charges or orbitals that would open a gap can be missed."]}, "run_times": {"this_property": ["r²SCAN+U single point with band energies, 5 runs (11 atoms, 256 k-points, spin-polarised): from 69 s (bands at 244 k-points) to 3.4 min (bands at 320 k-points) on 16 vCPUs, summing to 11 min.", "BoltzTraP2, band interpolation and Boltzmann transport, 3 runs (11 atoms, 2 bands): from 2 s (42 irreducible k-points) to 2 s (244 irreducible k-points) on 4 vCPUs (AMD EPYC), summing to 6 s.", "Together these used 3.0 vCPU-hours."]}}